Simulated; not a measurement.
{"formula": "LiCa2NpO6", "space_group": "R3", "property": "Bader charges", "method": {"name": "r²SCAN, with Bader's analysis of the density", "program": "our DFT code", "known_error": "In our tests on over 100 crystals, our DFT code's and VASP's mean charges of an element differed by 0.01 e in the median, and by about 0.3 e at most, in perchlorates, where our DFT code's match a calculation with all the electrons."}, "notes": ["A Bader charge is not an oxidation state: in a salt it's usually smaller, and in an alloy it also counts how the atoms share the space.", "Our own script averages the atoms' charges, and gives any maximum of the density on a bond between two like atoms of a non-metal or metalloid to those atoms.", "The values leave out spin–orbit coupling.", "The remaining notes are on the crystal's structure and ground state.", "Where empty 5f levels set the gap, that in r²SCAN can be far narrower than a hybrid functional's, and we haven't tested it against measurement.", "With spin–orbit coupling a gap in r²SCAN is usually too narrow, so it needn't be nearer the real one than the gap without."], "structure": {"cell": {"a": 5.679, "c": 14.103}, "sites": [["Li", "3a", 0, 0, 0], ["Ca", "3a", 0, 0, 0.2245], ["Ca", "3a", 0, 0, 0.7351], ["Np", "3a", 0, 0, 0.5102], ["O", "9b", 0.0304, 0.6194, 0.2628], ["O", "9b", 0.0688, 0.337, 0.1029]], "relaxed_in": "r²SCAN", "starting_structure": "a calculated one from the Alexandria database"}, "values": {"mean_charges_e": {"Li": 0.92, "Ca": 1.61, "Np": 2.85, "O": -1.16}, "mean_basin_volumes_Å3": {"Li": 3.3, "Ca": 12.3, "Np": 13.0, "O": 15.1}}, "ground_state": {"method": "r²SCAN", "program": "our DFT code", "energy_above_hull_meV_per_atom": 81, "magnetic_order": "none"}, "run_times": {"this_property": ["Our DFT code, r²SCAN single point with Bader charges (10 atoms, 7×7×7 k-mesh): 31 s on 4 vCPUs (Intel Xeon)."]}}